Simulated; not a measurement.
{"material": "amorphous SiO₂/largely crystalline HfO₂ with an oxide layer of 75% Y and 25% Ga", "family": "dipole layers between amorphous silica and largely crystalline hafnia", "design": {"dopant": "Ga", "codopant": "Y", "share": 75}, "added_cations_1e14_per_cm2": {"Ga": 1.81, "Y": 5.44}, "method": "Learned potentials made this structure. NEP89 quenched the two films, and PET-MAD relaxed them, and then, with every mass set to 25 u, melted the middle of the stack at 5000 K, held it at 3200 K for 4.5 ps, cooled it to 1400 K in 9 ps and then to 100 K, and relaxed it. r²SCAN at 500 eV (PAW, Γ point, dipole correction) then relaxed it for up to 12 steps, towards 0.12 eV/Å. Atoms tagged 0 stayed where the potentials put them, and those tagged 2 moved as one body. The undoped stacks' and crystalline oxides' values were calculated beforehand in the DFT code, with the same PAW files. A threshold shift is the vacuum step of a blank, which is the same stack with a layer of HfO₂, less this stack's.", "check_against_measurements": "This method missed its check: for six elements, differences between mean shifts were 0.32 V off, where 0.25 was allowed and predicting no change gives 0.44. That supports a large change's direction, and not its size. The other quantities are unchecked. No measured shift was compared for Ga. Measured with Y alone, in other stacks: −0.14 V for 0.1 nm of its oxide, and −0.22 V for 0.7 nm (Zheng et al., IEEE Transactions on Electron Devices, 2022).", "limits": "There is no silicon channel, gate metal or fixed charge, and the layer was put at the interface by hand. The potentials have no explicit long-range electrostatics. PET-MAD's energies favour large dipoles more than r²SCAN's do, so it probably exaggerates differences between layers. The slab's free faces can set its gap. The melt's height is fixed by an assumed volume for each oxide, which the added thickness mostly repeats.", "note": "This is one small glass. Its step scatters from glass to glass by 0.6 to 1.2 V, depending on the layer, so only the mean of many is a prediction. A state's shares are as the DFT code divides it among the atoms, and another division would give other shares.", "zero_of_the_shifts": "The blank only adds HfO₂ to HfO₂, which should shift nothing, yet its vacuum step lies 0.26 ± 0.05 V from that of the stack with no layer, for an unknown cause. So the zero of these shifts is unsure by about that much, and those from the blank were mostly more negative than the measured ones. This layer's mean shift is negative from the blank and positive from the stack with no layer, so the calculation doesn't show which way it moves a threshold.", "threshold_shift_of_all_cells_V": {"mean": -0.229, "standard_error": 0.067, "cells": 128, "mean_from_the_stack_with_no_layer": 0.036}, "r2SCAN": {"vacuum_step_hafnia_less_silica_eV": -1.227, "slab_gap_eV": 3.766, "highest_filled_state_shares": {"O": 0.95, "Si": 0.0, "Hf": 0.02, "Y": 0.03, "Ga": 0.0}, "lowest_empty_state_shares": {"O": 0.57, "Si": 0.03, "Hf": 0.03, "Y": 0.14, "Ga": 0.23}, "threshold_shift_V": -0.391, "largest_force_left_eV_per_angstrom": 0.051, "dopants": {"Ga": {"effective_coordination_number": 3.45, "oxygen_bond_angstrom": 1.791, "share_of_its_oxygens_on_Si": 0.71, "share_of_its_oxygens_on_Hf": 0.14}, "Y": {"effective_coordination_number": 5.19, "oxygen_bond_angstrom": 2.272, "share_of_its_oxygens_on_Si": 0.44, "share_of_its_oxygens_on_Hf": 0.64}}, "Si_O_Si_bridges": 41, "oxygens_on_one_Si": 14, "O_O_bonds": 0}, "structure_from_the_learned_potentials": {"cell_angstrom": [10.5, 10.5, 29.0], "elements": "O O O O O O Si Si O Si Si O Si Si O O O Si O O O O O Si O Si O O O O O O Si O O Si Si Si O Si O O O O Si O O O Si O O Si Si Si O Si O O O Si O Si O O O Si O O O Si O O O Hf O Hf O O Hf O O O O O Hf Hf O O O O O O Hf O Hf O O O O Hf O O O O O O Hf Hf Hf Hf O O Hf O O O Hf Hf O O O Hf O O O Hf Hf Hf O Hf O O O Hf Hf O O Hf O O O O O Hf Y Ga O Y O O O Y Ga Y O O Y O Y O O O O O", "tags": "01001011010111000000111110000110010111011001010100001110001000111111111121122112221212221211211211112221111212112222212221212222212112111211211111111111111111111111", "positions_angstrom": [[6.141, 8.973, 7.304], [10.343, 3.67, 11.68], [9.391, 1.949, 9.064], [10.166, 5.298, 6.258], [0.89, 7.645, 9.807], [6.963, 2.756, 8.416], [8.313, 3.208, 9.19], [9.737, 2.998, 16.202], [1.742, 6.793, 5.486], [4.328, 8.711, 10.473], [8.683, 5.002, 6.864], [8.975, 0.34, 11.165], [6.814, 2.82, 15.368], [1.973, 9.517, 12.482], [5.403, 3.307, 6.458], [3.148, 7.397, 7.662], [1.824, 9.548, 7.987], [3.17, 6.574, 6.258], [3.683, 3.306, 8.436], [4.172, 9.455, 9.053], [1.846, 0.698, 12.619], [3.137, 10.088, 16.205], [9.171, 7.133, 11.233], [3.458, 3.512, 10.063], [4.424, 7.105, 10.242], [0.199, 6.823, 6.008], [8.494, 9.266, 6.58], [4.538, 7.1, 5.529], [6.724, 8.22, 5.008], [3.439, 2.217, 11.108], [2.16, 3.69, 12.807], [7.877, 6.436, 6.642], [0.592, 8.653, 8.574], [2.011, 4.234, 10.25], [10.077, 9.801, 9.057], [9.036, 0.422, 9.548], [0.286, 7.367, 11.272], [6.183, 8.951, 12.79], [7.638, 0.006, 8.818], [7.769, 6.469, 11.707], [3.041, 9.108, 11.367], [3.407, 5.007, 6.509], [8.854, 4.558, 8.437], [1.025, 6.056, 11.923], [5.357, 8.448, 5.947], [3.519, 7.942, 19.748], [4.016, 9.436, 6.289], [3.574, 2.049, 14.032], [8.147, 7.855, 5.798], [7.968, 3.675, 6.178], [6.979, 1.038, 6.471], [7.304, 10.127, 7.291], [2.794, 2.094, 12.627], [5.321, 5.79, 9.912], [7.329, 10.037, 13.043], [4.506, 4.257, 7.425], [0.11, 7.644, 7.41], [5.345, 5.358, 8.338], [5.619, 9.214, 11.289], [3.329, 9.028, 7.737], [9.567, 7.525, 5.03], [6.842, 2.643, 6.806], [7.761, 3.472, 10.643], [10.44, 4.438, 16.592], [0.244, 2.04, 15.434], [8.57, 0.517, 12.726], [4.611, 4.519, 10.651], [2.377, 6.474, 15.381], [6.819, 6.114, 10.453], [1.198, 4.452, 11.638], [0.588, 8.729, 12.111], [2.291, 9.047, 13.984], [10.349, 3.582, 23.99], [3.784, 8.014, 15.19], [10.498, 9.02, 16.12], [10.347, 10.273, 22.464], [5.098, 9.155, 22.177], [6.846, 7.623, 19.498], [5.104, 6.642, 19.936], [5.097, 6.433, 21.978], [5.098, 3.903, 22.168], [6.846, 3.584, 23.987], [7.045, 2.449, 19.412], [8.597, 9.158, 22.172], [5.312, 1.251, 19.837], [6.847, 5.022, 22.458], [10.35, 6.389, 23.93], [10.345, 1.14, 23.941], [6.726, 5.244, 20.337], [1.596, 9.153, 22.173], [10.471, 5.296, 20.352], [3.277, 5.36, 20.327], [1.597, 7.681, 23.561], [10.336, 10.419, 20.267], [3.312, 4.18, 18.379], [8.598, 3.908, 22.175], [3.32, 0.24, 20.203], [4.892, 0.288, 18.111], [7.806, 8.034, 15.297], [3.324, 9.431, 18.23], [5.105, 1.182, 21.98], [8.597, 6.435, 21.975], [3.344, 8.829, 23.992], [6.895, 0.066, 20.385], [1.589, 7.982, 18.086], [8.592, 10.158, 18.234], [6.697, 4.32, 18.352], [1.597, 2.434, 23.566], [8.68, 6.545, 19.826], [5.097, 7.682, 23.564], [9.388, 2.42, 17.705], [5.936, 3.904, 14.5], [10.35, 5.02, 22.458], [3.348, 6.386, 23.933], [1.602, 6.43, 21.975], [10.346, 8.83, 23.988], [3.347, 10.267, 22.463], [10.308, 9.15, 18.52], [6.847, 6.39, 23.932], [6.848, 8.831, 23.99], [8.598, 1.188, 21.98], [1.43, 1.229, 19.888], [1.599, 3.901, 22.171], [4.632, 8.184, 17.063], [3.349, 3.58, 23.988], [3.348, 5.019, 22.458], [8.597, 7.685, 23.56], [5.099, 2.436, 23.562], [3.35, 1.138, 23.933], [8.546, 1.153, 19.654], [1.594, 1.181, 21.983], [9.188, 7.444, 17.965], [7.011, 5.888, 16.899], [6.848, 10.273, 22.465], [10.465, 3.923, 18.776], [10.39, 7.811, 20.109], [4.838, 6.382, 14.604], [8.598, 2.435, 23.567], [4.938, 5.461, 18.332], [6.43, 1.286, 15.133], [6.852, 1.14, 23.94], [1.803, 2.859, 18.801], [8.068, 5.253, 12.766], [1.689, 6.77, 19.878], [1.238, 0.192, 15.254], [8.626, 3.554, 12.193], [8.633, 4.857, 18.713], [4.537, 1.394, 16.122], [6.212, 3.016, 16.898], [1.46, 0.026, 18.241], [4.527, 2.972, 19.291], [6.931, 5.911, 14.743], [9.078, 9.176, 14.976], [7.013, 8.108, 17.38], [9.688, 10.389, 13.805], [10.182, 2.425, 20.115], [0.624, 6.588, 16.602], [3.482, 3.487, 16.502], [3.652, 4.532, 14.644], [8.304, 2.04, 13.094], [6.93, 7.461, 12.714], [8.355, 3.393, 15.388], [1.545, 5.429, 18.323], [5.082, 8.969, 13.94]]}, "structure_after_r2SCAN": {"cell_angstrom": [10.5, 10.5, 29.0], "elements": "O O O O O O Si Si O Si Si O Si Si O O O Si O O O O O Si O Si O O O O O O Si O O Si Si Si O Si O O O O Si O O O Si O O Si Si Si O Si O O O Si O Si O O O Si O O O Si O O O Hf O Hf O O Hf O O O O O Hf Hf O O O O O O Hf O Hf O O O O Hf O O O O O O Hf Hf Hf Hf O O Hf O O O Hf Hf O O O Hf O O O Hf Hf Hf O Hf O O O Hf Hf O O Hf O O O O O Hf Y Ga O Y O O O Y Ga Y O O Y O Y O O O O O", "tags": "01001011010111000000111110000110010111011001010100001110001000111111111121122112221212221211211211112221111212112222212221212222212112111211211111111111111111111111", "positions_angstrom": [[6.141, 8.973, 7.304], [10.364, 3.728, 11.623], [9.391, 1.949, 9.064], [10.166, 5.298, 6.258], [0.936, 7.655, 9.798], [6.963, 2.756, 8.416], [8.314, 3.207, 9.19], [9.767, 3.166, 16.056], [1.742, 6.793, 5.486], [4.369, 8.734, 10.476], [8.683, 5.002, 6.864], [9.008, 0.369, 11.145], [6.852, 2.95, 15.235], [2.0, 9.574, 12.459], [5.403, 3.307, 6.458], [3.148, 7.397, 7.662], [1.824, 9.548, 7.987], [3.17, 6.574, 6.258], [3.683, 3.306, 8.436], [4.172, 9.455, 9.053], [1.847, 0.75, 12.532], [3.195, 10.24, 16.127], [9.21, 7.196, 11.191], [3.484, 3.55, 10.056], [4.491, 7.13, 10.256], [0.199, 6.823, 6.008], [8.494, 9.266, 6.58], [4.538, 7.1, 5.529], [6.724, 8.22, 5.008], [3.46, 2.258, 11.086], [2.179, 3.739, 12.769], [7.877, 6.436, 6.642], [0.592, 8.653, 8.574], [2.054, 4.309, 10.232], [10.077, 9.801, 9.057], [9.041, 0.427, 9.536], [0.324, 7.409, 11.264], [6.242, 9.021, 12.746], [7.638, 0.006, 8.818], [7.813, 6.526, 11.666], [3.084, 9.1, 11.384], [3.407, 5.007, 6.509], [8.854, 4.558, 8.437], [1.049, 6.103, 11.937], [5.357, 8.448, 5.947], [3.528, 8.139, 19.658], [4.016, 9.436, 6.289], [3.55, 2.066, 13.999], [8.147, 7.855, 5.798], [7.968, 3.675, 6.178], [6.979, 1.038, 6.471], [7.304, 10.127, 7.291], [2.796, 2.137, 12.59], [5.363, 5.804, 9.907], [7.417, 10.069, 13.034], [4.506, 4.257, 7.425], [0.11, 7.644, 7.41], [5.345, 5.358, 8.338], [5.667, 9.292, 11.25], [3.329, 9.028, 7.737], [9.567, 7.525, 5.03], [6.842, 2.643, 6.806], [7.763, 3.48, 10.638], [10.446, 4.609, 16.463], [0.291, 2.23, 15.278], [8.622, 0.592, 12.696], [4.646, 4.545, 10.653], [2.446, 6.607, 15.311], [6.872, 6.126, 10.417], [1.223, 4.504, 11.612], [0.62, 8.767, 12.102], [2.322, 9.156, 13.971], [10.353, 3.782, 23.849], [3.842, 8.154, 15.151], [10.553, 9.161, 16.044], [10.351, 10.472, 22.324], [5.102, 9.354, 22.036], [6.876, 7.807, 19.374], [5.117, 6.846, 19.794], [5.101, 6.632, 21.837], [5.102, 4.102, 22.027], [6.849, 3.783, 23.846], [7.077, 2.613, 19.279], [8.601, 9.357, 22.031], [5.342, 1.461, 19.712], [6.851, 5.221, 22.317], [10.354, 6.588, 23.789], [10.349, 1.339, 23.801], [6.71, 5.432, 20.202], [1.6, 9.352, 22.032], [10.488, 5.474, 20.211], [3.29, 5.547, 20.192], [1.6, 7.88, 23.421], [10.339, 10.591, 20.115], [3.325, 4.382, 18.258], [8.602, 4.107, 22.035], [3.319, 0.438, 20.06], [4.922, 0.48, 18.01], [7.909, 8.098, 15.201], [3.351, 9.63, 18.147], [5.109, 1.381, 21.84], [8.601, 6.634, 21.834], [3.348, 9.028, 23.851], [6.907, 0.252, 20.236], [1.626, 8.17, 17.979], [8.6, 10.289, 18.065], [6.668, 4.482, 18.24], [1.601, 2.633, 23.426], [8.692, 6.704, 19.688], [5.101, 7.881, 23.424], [9.411, 2.569, 17.544], [5.946, 4.01, 14.367], [10.354, 5.219, 22.318], [3.352, 6.586, 23.793], [1.606, 6.629, 21.835], [10.35, 9.029, 23.848], [3.351, 10.466, 22.323], [10.332, 9.309, 18.389], [6.851, 6.589, 23.792], [6.852, 9.03, 23.85], [8.602, 1.387, 21.84], [1.425, 1.409, 19.748], [1.603, 4.1, 22.031], [4.692, 8.363, 17.013], [3.353, 3.78, 23.848], [3.352, 5.218, 22.318], [8.6, 7.884, 23.419], [5.103, 2.635, 23.422], [3.354, 1.338, 23.792], [8.556, 1.307, 19.488], [1.597, 1.38, 21.843], [9.23, 7.574, 17.847], [7.031, 6.04, 16.827], [6.852, 10.472, 22.325], [10.466, 4.098, 18.641], [10.403, 7.99, 19.989], [4.904, 6.52, 14.576], [8.602, 2.634, 23.426], [4.926, 5.679, 18.188], [6.469, 1.411, 15.044], [6.856, 1.34, 23.8], [1.841, 3.059, 18.732], [8.142, 5.331, 12.731], [1.7, 6.955, 19.752], [1.292, 0.359, 15.214], [8.654, 3.619, 12.169], [8.624, 4.985, 18.625], [4.576, 1.572, 16.035], [6.267, 3.181, 16.762], [1.464, 0.226, 18.084], [4.635, 3.208, 19.104], [6.983, 6.005, 14.688], [9.139, 9.282, 14.895], [7.06, 8.279, 17.267], [9.769, 10.508, 13.756], [10.178, 2.59, 19.96], [0.664, 6.757, 16.476], [3.519, 3.667, 16.397], [3.69, 4.702, 14.551], [8.316, 2.103, 13.053], [6.959, 7.52, 12.655], [8.383, 3.567, 15.234], [1.549, 5.61, 18.192], [5.141, 9.075, 13.891]]}, "run_times": ["melt and quench of 2 cells with the learned potential PET-MAD, 64 runs (164 atoms): 2,831 to 5,038 s each on 4 vCPUs (AMD EPYC, Intel Xeon).", "r²SCAN relaxation, 128 runs (164 atoms): 103 to 878 s each on 16 vCPUs (AMD EPYC, Intel Xeon).", "HSE06 single point, 4 runs (164 atoms): 434 to 702 s each on 16 vCPUs (AMD EPYC, Intel Xeon)."]}